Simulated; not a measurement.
{"formula": "Na2CaVCl6", "space_group": "R3", "property": "refractive index and optical absorption", "method": {"name": "r²SCAN+U by independent particles, moved to HSE06's gap, without excitons, local fields, phonons or spin–orbit coupling", "program": "dft", "known_error": "We have no test on magnets, and in our tests on 54 other crystals with direct gaps over 1.2 eV, it missed the refractive index measured below the gap by 3% on average."}, "notes": ["In a magnet one shift for all transitions is crude, and those within an ion's own shell, which colour many such crystals, are missing.", "The onsets share the error of HSE06's gap. In our tests on 44 magnetic insulators of 3d metals, HSE06 missed the measured gap, mostly an edge of absorption, by 0.7 eV on average, and was usually too wide.", "Coordinates of k are in the reciprocal axes of the conventional cell.", "The remaining notes are on the crystal's structure and ground state.", "In our tests on five chlorides and bromides, the gap in r²SCAN with a U was up to 1.5 eV too narrow.", "r²SCAN+U can choose the wrong magnetic order, or give one to a crystal that really has none."], "caution": "The crystal's structure or ground state is in some doubt; see the notes after the results.", "values": {"refractive_index_at_long_wavelengths": 1.66, "electronic_permittivity": 2.77, "refractive_index_at_589_nm": 1.69, "birefringence_at_long_wavelengths": 0.0, "birefringence_at_589_nm": 0.0, "abbe_number": 46, "onset_of_direct_absorption_at_1_per_μm_eV": 4.51, "onset_above_band_gap_eV": 0.1, "onset_of_direct_absorption_at_10_per_μm_eV": 6.84, "direct_absorption_at_589_nm_per_μm": 0, "efficiency_of_an_ideal_solar_cell_0.5_μm_thick_by_direct_absorption_percent": 0.0}, "structure": {"cell": {"a": 6.808, "c": 18.112}, "sites": [["Na", "3a", 0, 0, 0], ["Na", "3a", 0, 0, 0.4959], ["Ca", "3a", 0, 0, 0.1997], ["V", "3a", 0, 0, 0.6957], ["Cl", "9b", 0.0038, 0.3764, 0.4379], ["Cl", "9b", 0.0515, 0.689, 0.2771]], "relaxed_in": "r²SCAN+U (U = 1 eV on V)", "starting_structure": "a calculated one from the Alexandria database"}, "ground_state": {"method": "r²SCAN+U", "program": "dft", "energy_above_hull_meV_per_atom": 27, "magnetic_order": "ferromagnetic", "kind_of_order_is_decided_in_this_method": false}, "notes_on_the_results": {"notes": ["Every transition is moved up by 1.11 eV, which makes the least direct gap 4.41 eV, as in HSE06. That is also its band gap.", "The transition across r²SCAN+U's least direct gap, at the zone-boundary point k = (0, 0.5, 1), is forbidden or nearly so: its Kane energy 2|p|²/m is under 0.01 eV. No transition at that point up to 3.0 eV higher has a mean Kane energy of 1 eV.", "The polarisations' onsets lie close together: their spread, from where one reaches 1 per μm to where all do, is 0.05 eV.", "Up to 11 eV, the mean ε₂, smoothed by 0.1 eV, has peaks of 0.38 at 6.1 eV, 0.93 at 7.1 eV and 4.3 at 8.5 eV.", "The remaining notes are on the crystal's structure and ground state.", "The magnetic order is undecided, since the lowest states are too close to rank with confidence.", "The gap depends on the order: in r²SCAN+U and on the same k-points, another state, with opposed spins and no net moment, has a gap that is 0.09 eV wider."]}, "run_times": {"this_property": ["HSE06 single point with band energies (10 atoms, 25 k-points, bands at 3 k-points, spin-polarised): 33 s on 16 vCPUs (Intel Xeon).", "r²SCAN+U single point with independent-particle optics (10 atoms, 200 k-points, 98 bands, k·p interpolation between the k-points, spin-polarised): 55 s on 16 vCPUs (Intel Xeon).", "r²SCAN+U single point with independent-particle optics (10 atoms, 200 k-points, 1 k-point for the optics, 31 empty bands, spin-polarised): 38 s on 16 vCPUs (Intel Xeon).", "Together these used 34 vCPU-minutes."]}}